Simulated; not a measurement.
{"formula": "Mg3N2", "space_group": "Ia-3", "property": "surface energy and band edges", "of": {"face": "(2 0 1)", "termination": "half a plane of Mg, with Mg (out of Mg2N) at 0.21 Å, N at 0.42 Å, MgN (out of Mg2N) at 0.85 Å, half a plane of Mg at 1.11 Å and Mg at 1.24 Å beneath it as cut"}, "method": {"name": "r²SCAN on a slab", "program": "dft", "known_error": "In our r²SCAN tests on ten faces, ionisation energies were 0.8 eV too low on average and up to 1.7 (MgO and ZnO), and seven faces' affinities 0.4 eV off on average and up to 1.2; the surface energy is untested."}, "notes": ["The band edges are the crystal's own, and leave out the face's states in the gap.", "The cut isn't flat, but goes round some atoms.", "The cut breaks 19.9 Mg–N (2.08 to 2.17 Å) bonds per nm², for the two new faces together.", "The slab is bare and stoichiometric. A learned potential (PET-OMat) chose its cut and starting positions, from which r²SCAN relaxed it, with its middle held. A reconstruction may have been missed.", "The remaining notes are on the crystal's structure and ground state.", "The gap in r²SCAN is typically 20 to 30% too narrow, by our tests."], "structure": {"cell": {"a": 9.932}, "sites": [["Mg", "48e", 0.0978, 0.139, 0.6323], ["N", "8a", 0, 0, 0], ["N", "24d", 0.2808, 0, 0.25]], "relaxed_in": "r²SCAN", "starting_structure": "a calculated one from the Materials Project", "slab": {"atoms": 320, "thickness_A": 17.8, "surface_cell": {"a": 9.93, "b": 22.21, "gamma": 90.0}}}, "values": {"surface_energy_J_per_m2": 1.89, "ionisation_energy_eV": 4.01, "electron_affinity_eV": 1.79, "gap_at_face_eV": 1.18, "filled_surface_states_above_valence_top_eV": 0.29, "empty_surface_states_below_conduction_bottom_eV": 0.75, "tensile_surface_stress_averaged_over_directions_N_per_m": -0.6, "outer_atoms_move_out_from_slab_middle_A": {"Mg": -0.26}}, "ground_state": {"method": "r²SCAN", "program": "dft", "energy_above_hull_meV_per_atom": 0, "magnetic_order": "none"}, "notes_on_the_results": {"notes": ["A calculation of the band edges in HSE06 failed."]}, "run_times": {"this_property": ["The learned potential PET-OMat, first guess at the structure, which DFT may not use (40 atoms): 13 s on 4 vCPUs (AMD EPYC).", "The learned potential PET-OMat, screening and relaxations of candidate slabs, 6 runs: from 9 s (at most 128 atoms) to 9.5 min (at most 200 atoms, 6 faces) on 16 vCPUs (AMD EPYC), summing to 19 min.", "r²SCAN relaxation in a fixed cell, 6 runs (cell with vacuum): from 27 s (80 atoms, 4 k-points, 4 steps) to 2.7 min (320 atoms, 2 k-points, 4 steps) on 16 vCPUs (AMD EPYC), summing to 8.0 min.", "r²SCAN single point, 15 runs: from 15 s (80 atoms, 4 k-points, cell with vacuum) to 9.6 min (200 atoms, 28 k-points, cell with vacuum) on 16 vCPUs, summing to 25 min.", "r²SCAN single point, 2 runs (40 atoms, 36 k-points): 32 to 33 s each on 4 vCPUs (Intel Xeon).", "r²SCAN single point with band energies, 3 runs (cell with vacuum): from 2.5 min (240 atoms, 4 k-points, bands at 6 k-points) to 6.5 min (320 atoms, 3 k-points, bands at 9 k-points) on 16 vCPUs (AMD EPYC), summing to 12 min.", "r²SCAN single point with band energies (40 atoms, 3×3×3 k-mesh, bands at 1 k-point): 5 s on 4 vCPUs (AMD EPYC).", "HSE06 single point with band energies (40 atoms, 3×3×3 k-mesh, bands at 1 k-point): 41 s on 16 vCPUs (AMD EPYC).", "HSE06 single point, 2 runs (cell with vacuum): 9.4 min (160 atoms, 1 k-point) and 27 min (80 atoms, 4 k-points) on 16 vCPUs (AMD EPYC).", "HSE06 single point, out of memory (200 atoms, 2 k-points, cell with vacuum): 68 s on 16 vCPUs (AMD EPYC).", "Together these used 27 vCPU-hours.", "These runs were for 4 cuts of its faces together."]}}